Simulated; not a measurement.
{"formula": "UGe3", "space_group": "Pm-3m", "property": "electric field gradients and quadrupole couplings", "method": {"name": "r²SCAN", "program": "dft", "known_error": "In our tests on 74 crystals, none a known magnet or with a U, 83 quadrupole couplings lay typically 10% from the measured ones, but small ones can be far off, and in four salts with nearly degenerate d orbitals Fe's Mössbauer splittings were mostly 1.6 to 3 times too large."}, "notes": ["The gradients are for atoms at rest. Vzz is the tensor's principal value of largest size. A coupling is the size of eQVzz/h, for the isotope's tabulated quadrupole moment Q (Stone, IAEA, INDC(NDS)-0833, 2021).", "Spin–orbit coupling is left out, which can move the gradients at and beside U. In our tests it moved some heavy elements' by next to nothing, and Bi's in Bi₂Se₃ by over half.", "The gradients are those of the magnetic state, whose order, uneven filling of the orbitals or slight distortion can give a site a gradient or an asymmetry that the structure's symmetry forbids. Where it makes a site's atoms differ, the largest is given. An NQR line leaves out the hyperfine field of that order, which would split it.", "The remaining notes are on the crystal's structure and ground state.", "A partly filled 5f shell has several states in r²SCAN, and a calculation can end in one that is up to 0.1 eV per atom above the lowest, with another gap and another ranking of the magnetic orders. In our tests, r²SCAN's volumes for metals with moments on uranium ran from 4% too small to 7% too large.", "DFT can miss strong correlation in the 5f bands of uranium, so the real states at the Fermi level may be quite different.", "r²SCAN can give a metal moments that are too large, or that the real one lacks, and can choose the wrong order."], "caution": "The crystal's structure or ground state is in some doubt; see the notes after the results.", "structure": {"cell": {"a": 4.234}, "sites": [["U", "1a", 0, 0, 0], ["Ge", "3c", 0, 0.5, 0.5]], "relaxed_in": "r²SCAN", "starting_structure": "a measured one from the Crystallography Open Database"}, "values": {"sites": {"U": {"Vzz_1e21_V_per_m2": null}, "Ge": {"Vzz_1e21_V_per_m2": 14.7, "asymmetry": 0.05, "Vzz_axis": "along ⟨100⟩", "isotope": "73Ge", "quadrupole_coupling_size_MHz": 69.7, "highest_NQR_line_MHz": 11.6}}}, "ground_state": {"method": "r²SCAN", "program": "dft", "energy_above_hull_meV_per_atom": 0, "magnetic_order": "antiferromagnetic"}, "notes_on_the_results": {"notes": ["In 10²¹ V/m², Vzz comes out as −0.6 (asymmetry 0.00) at U. That isn't given as a value, since the f shell may be partly filled, and this calculation can't be relied on for which of its orbitals are filled.", "Among the atoms of Ge, Vzz lies along 3 different directions.", "By Löwdin's projections, Ge's p orbital along the axis of Vzz holds 0.71 electrons, and the two across it 0.88 each on average. These counts move charge from anions to cations, so they compare only between sites with like neighbours, and to about 0.03 electron. In our tests an imbalance of under 0.2 electron followed the gradient poorly.", "The remaining notes are on the crystal's structure and ground state.", "The ground state's moments on uranium are the spins alone, without the orbital moments that spin–orbit coupling brings. The real moments on uranium, and their order, may be quite different, and in many such metals they vanish.", "In its magnetic order, a distortion strains the crystal by up to 0.3%, which is averaged out in the structure that is given."]}, "run_times": {"this_property": ["r²SCAN single point with electric field gradients, 2 runs (8 atoms, spin-polarised): 28 s (1,210 k-points) and 56 s (2,700 k-points) on 16 vCPUs (AMD EPYC).", "r²SCAN single point (8 atoms, 576 k-points, spin-polarised): 58 s on 4 vCPUs (Intel Xeon).", "Together these used 26 vCPU-minutes."]}}